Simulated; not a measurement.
{"formula": "MgCd2ZnSe4", "space_group": "I-4", "property": "point defect", "of": {"defect": "Zn vacancy"}, "method": {"name": "HSE06 supercell at one k-point, with the atoms held where r²SCAN+rVV10 left them after a search in PBEsol, and corrected for its size", "program": "VASP 6.6.1, with our DFT code for the band gap and the permittivities, and pydefect 0.10.1 for the correction", "known_error": "This sort of defect wasn't checked systematically, but donors' levels deeper than 0.1 eV were 0.3 eV from measured ones on average, and anion vacancies' 0.5 eV; it binds localised holes less deeply than our study in r²SCAN, by up to 2 eV in the widest gaps."}, "notes": ["Charges from +4 to −2 were calculated, in a supercell of 48 atoms whose images lie 11.1 Å apart. There, at one mean-value k-point, away from Γ, VASP relaxed 36 defect structures with PBEsol, and then, with r²SCAN+rVV10, the best at each charge that the defect held. A relaxation stops, often at its first step in the second functional, once it is predicted to gain under 4 meV more in the first or 8 meV in the second, and that gain is counted. One that runs out of steps may have up to 50 meV left. The size correction (after Kumagai and Oba) uses a static permittivity of 8.8.", "At a charge of 0 or above, the vacancy's holes can bond the anions around it in many ways. So further starting structures brought those anions together, or moved one towards the empty site. The most promising new structures, if any, were also relaxed in r²SCAN+rVV10, and count where it finds them clearly lower. A still lower one isn't ruled out.", "The remaining notes are on the crystal's structure and ground state.", "The gap in r²SCAN+rVV10 is typically 20 to 30% too narrow, by our tests."], "caution": "Some of these results are doubtful; see the notes after them.", "structure": {"cell": {"a": 5.946, "c": 11.843}, "sites": [["Mg", "2a", 0, 0, 0], ["Cd", "2b", 0, 0, 0.5], ["Cd", "2c", 0, 0.5, 0.25], ["Zn", "2d", 0, 0.5, 0.75], ["Se", "8g", 0.2299, 0.2579, 0.8716]], "relaxed_in": "r²SCAN+rVV10", "starting_structure": "a calculated one from the Open Quantum Materials Database"}, "values": {"host_band_gap_eV": 2.23, "stable_charges": [2, 0, -2], "further_charges_may_be_stable": true, "transition_levels": [{"charges": "+2/0", "above_valence_band_eV": 0.49, "below_conduction_band_eV": 1.74}, {"charges": "0/-2", "above_valence_band_eV": 1.01, "below_conduction_band_eV": 1.22}]}, "ground_state": {"method": "r²SCAN+rVV10", "program": "our DFT code", "energy_above_hull_meV_per_atom": 12, "magnetic_order": "none"}, "notes_on_the_results": {"notes": ["VASP then ran HSE06 on five of the defect's structures and on the perfect cell, with the atoms held. Those are the states that were stable in r²SCAN or might become so, and the hybrid hasn't tested any other charge. The valence-band top is the perfect cell's highest level, moved by r²SCAN's step from its k-point to the true top, and the gap of 2.2 eV is HSE06's by our DFT code.", "As the Fermi level rises through the gap, the defect's charge goes from +2 to 0, then −2. (+2/0) lies 0.49 eV above the valence-band top and 1.74 eV below the conduction-band bottom. It takes more than one electron at once, and there the charge +1 lies at most 0.49 eV higher (which is what a free hole adds to the charge of 0), so the size of any negative U isn't known. (0/−2) lies 1.01 eV above the valence-band top and 1.22 eV below the conduction-band bottom. It takes more than one electron at once (negative U), and there the charge −1 lies 0.13 eV higher.", "Counting from the valence-band top, the study from r²SCAN+rVV10's energies, in the same gap, has (+2/0) at 0.40 eV; (0/−1) unsettled at 0.49 eV; (−1/−2) at 1.17 eV. That study's energy at a charge of −1 isn't plain r²SCAN's, whose self-interaction tends to spread a carrier. The trapped hole's energy is taken from its orbital, as calculated in the same structure without that carrier.", "At a charge of −2, its 4 nearest Se (at first 2.45 Å away) move about 0.15 Å inwards. At a charge of 0, its 4 nearest Se (at first 2.45 Å away) move by 0.1 to 0.5 Å inwards, and two Se have formed a bond of 2.41 Å. At a charge of +2, one Se atom nearby moves 3.1 Å, into the empty site, and then has 3 Se at 2.56 to 2.61 Å.", "With self-interaction taken out, the study in r²SCAN traps a hole 1.17 eV from the valence-band top, at a charge of −1. Methods can differ by half an eV or more on such a carrier, even on one structure.", "At a charge of +2 it has in effect become Se on Zn's site beside a vacancy of Se. No barrier to that change was calculated, so a plain vacancy may persist, with other levels. Only the nearest neighbours are listed, so longer bonds may be left out."]}, "run_times": {"this_property": ["Our DFT code, r²SCAN single point, 2 runs (8 atoms): 6 s (4×4×4 k-mesh) and 14 s (200 k-points) on 4 vCPUs.", "Our DFT code, r²SCAN single point with band energies, 3 runs (8 atoms): from 11 s (4×4×4 k-mesh, bands at 62 k-points) to 14 s (5×5×5 k-mesh, bands at 4 k-points) on 4 vCPUs, summing to 39 s.", "Our DFT code, HSE06 single point (8 atoms, 4×4×4 k-mesh): 39 s on 16 vCPUs (AMD EPYC).", "Our DFT code, r²SCAN DFPT Γ-point phonons, permittivity and Born charges with their ground state (8 atoms, 75 k-points, further k-points of its own for the field's response): 43 s on 16 vCPUs (AMD EPYC).", "pydefect, finite-size charge corrections, 44 runs: 1 to 3 s each on 4 vCPUs, summing to 1.7 min.", "Its runs, timed or not, include those on the perfect crystal, and the semilocal search for the defect's structures."]}}